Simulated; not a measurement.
{"formula": "HoNiSb", "space_group": "F-43m", "property": "relaxed structure and ground state", "method": {"name": "B3LYP", "program": "our DFT code", "in_general": "The crystal is relaxed with density functional theory in our DFT code, a plane-wave PAW code, using B3LYP, a hybrid functional that was fitted to molecules, with a fifth of exact exchange, with spin. DFT starts from a learned potential's guess (PET-MAD or PET-OMat) where that lies near the starting structure, and from the starting structure too where the guess goes far. A few collinear magnetic orders are tried wherever a moment survives, and the relaxation keeps the starting symmetry unless such an order lowers it. All this is at 0 K, for perfectly ordered crystals, without zero-point energy, spin–orbit coupling, a Hubbard U or long-range dispersion forces. Here r²SCAN relaxes each crystal first and searches its magnetic orders. B3LYP then relaxes it again on a coarser k-mesh, and its energy is corrected to the usual mesh by the change that r²SCAN shows between the two. In HSE06, where we tested it, that leaves an error of about 2 meV per atom in an insulator, and up to 20 in a metal. Where both functionals give a crystal no moments and a gap of over 0.15 eV, and r²SCAN shows that the coarser mesh displaces its structure, that is corrected in the same way.", "caveats": ["Holding 4f in the core can leave false steps in formation energy against La and Lu, which keep it in the valence. We haven't measured them in B3LYP. A frozen 4f shell overstates the lanthanides' contraction. In our r²SCAN tests against measured cells, insulators' volumes were typically 2% too large with Pr or Nd and 1 to 2% too small with Dy to Tm, against 0.5% too large with Y, La or Lu.", "Elemental Ni's magnetic order and energy are in doubt, since its d orbitals have several states. In our tests in HSE06, a ferromagnet of lower symmetry lay 0.05 eV per atom below the cubic one that was compared.", "Our PAW files hold the 4f electrons of Ho in the core, as those of a trivalent ion, so its 4f moments and levels are left out unless a method treats that shell by name."]}, "notes": ["Ho is calculated as trivalent, with its 4f electrons held in the core, so their moment and levels are left out. Its PAW file is pslibrary's, regenerated by Quantum ESPRESSO 7.5's atomic code with an added f projector that was set by agreement with VASP.", "Holding 4f in the core can leave false steps in formation energy against La and Lu, which keep it in the valence. We haven't measured them in B3LYP. A frozen 4f shell overstates the lanthanides' contraction. In our r²SCAN tests against measured cells, insulators' volumes were typically 2% too large with Pr or Nd and 1 to 2% too small with Dy to Tm, against 0.5% too large with Y, La or Lu.", "Elemental Ni's magnetic order and energy are in doubt, since its d orbitals have several states. In our tests in HSE06, a ferromagnet of lower symmetry lay 0.05 eV per atom below the cubic one that was compared."], "structure": {"cell": {"a": 6.377}, "sites": [["Ho", "4a", 0, 0, 0], ["Ni", "4c", 0.25, 0.25, 0.25], ["Sb", "4b", 0.5, 0.5, 0.5]], "relaxed_in": "B3LYP", "starting_structure": "a measured one from the Crystallography Open Database", "before_relaxation": {"space_group": "F-43m", "cell": {"a": 6.29}, "sites": [["Ho", "4a", 0, 0, 0], ["Ni", "4c", 0.25, 0.25, 0.25], ["Sb", "4b", 0.5, 0.5, 0.5]]}}, "values": {"volume_Å3_per_atom": 21.61, "density_g_per_cm3": 8.85, "band_gap_eV": 0.88, "least_direct_gap_eV": 1.82, "magnetic_order_without_4f_moments": "none"}, "measured": ["Measured at an unlisted temperature: a = 6.290 Å (Proc. Rare Earth Res. Conf., 11th 2, 642, 1974; COD 1537832). The relaxed volume is 4.2% larger."], "notes_on_the_results": {"notes": ["Relaxed HoNiSb: space group F-43m, 3 atoms in the primitive cell, 21.61 Å³ per atom, 8.85 g/cm³", "Neighbours: Ho has 4 Ni at 2.76 Å and 6 Sb at 3.19 Å. Ni has 4 Ho at 2.76 Å and 4 Sb at 2.76 Å. Sb has 4 Ni at 2.76 Å and 6 Ho at 3.19 Å.", "Elemental Sb couldn't be calculated in B3LYP, so there is no formation energy.", "Magnetism: no moments. Ho's 4f moment is left out, since its 4f electrons are held in the core. No lower state with moments came from a search in r²SCAN, or from a start with high spins in B3LYP.", "r²SCAN had relaxed the crystal to 20.70 Å³ per atom.", "Band gap (B3LYP): 0.88 eV, indirect, from Γ to X. The least direct gap is 1.82 eV, at a point near k = (0.13, 0.04, 0.01). On this structure r²SCAN's gap is 0.37 eV, and its least direct gap is 1.24 eV. Here k is in the reciprocal axes of the conventional cell."]}, "run_times": {"this_calculation": ["The learned potential PET-OMat, first guess at the structure, which DFT may not use (3 atoms): 7 s on 4 vCPUs (Intel Xeon).", "Our DFT code, r²SCAN single point, 5 runs (3 atoms): from 3 s (5×5×5 k-mesh) to 9 s (5×5×5 k-mesh, spin-polarised) on 4 vCPUs, summing to 28 s.", "Our DFT code, r²SCAN relaxation (3 atoms, 7×7×7 k-mesh, 4 steps): 8 s on 4 vCPUs (AMD EPYC).", "Our DFT code, B3LYP single point, 4 runs (3 atoms): from 5 s (6×6×6 k-mesh) to 51 s (5×5×5 k-mesh, spin-polarised) on 16 vCPUs (AMD EPYC), summing to 92 s.", "Our DFT code, B3LYP relaxation (3 atoms, 5×5×5 k-mesh, 5 steps): 43 s on 16 vCPUs (AMD EPYC).", "Our DFT code, r²SCAN single point with band energies, 3 runs (3 atoms, 7×7×7 k-mesh): from 5 s (bands at 11 k-points) to 8 s (bands at 72 k-points) on 4 vCPUs (Intel Xeon), summing to 19 s.", "Our DFT code, B3LYP single point with band energies (3 atoms, 6×6×6 k-mesh, bands at 1 k-point): 8 s on 16 vCPUs (AMD EPYC).", "Together these used 42 vCPU-minutes."]}}